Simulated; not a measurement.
{"formula": "Mg2ZnSe2S", "space_group": "Cmc2_1", "property": "point defect", "of": {"defect": "Li on Zn's site"}, "method": {"name": "DD-RSH-CAM supercell at one k-point, with the atoms held where r²SCAN left them after a search in PBEsol, and corrected for its size", "program": "VASP 6.6.1, with our DFT code for the band gap and the permittivities, and pydefect 0.10.1 for the correction", "known_error": "Four deep acceptors' levels were 0.4 to 1.2 eV deeper than measured."}, "notes": ["Charges from +1 to −1 were calculated, in a supercell of 48 atoms whose images lie 9.6 Å apart. There, at one mean-value k-point, away from Γ, VASP relaxed ten defect structures with PBEsol, and then, with r²SCAN, the best at each charge that the defect held. A relaxation stops, often at its first step in the second functional, once it is predicted to gain under 4 meV more in the first or 8 meV in the second, and that gain is counted. One that runs out of steps may have up to 50 meV left. The size correction (after Kumagai and Oba) uses a static permittivity of 7.2 to 7.8 by axis.", "VASP then ran DD-RSH-CAM on four of the defect's structures and on the perfect cell, with the atoms held. Those are the states that were stable in r²SCAN or might become so, and the hybrid hasn't tested any other charge. The valence-band top is the perfect cell's highest level, moved by r²SCAN's step from its k-point to the true top, and the gap of 4.4 eV is DD-RSH-CAM's by our DFT code. DD-RSH-CAM's share of exact exchange falls from 100% at short range to 22% at long range, which is the inverse of the crystal's electronic permittivity, and is half way between at 0.4 Å.", "This Li has no valence electron left to give once the defect's charge is −1, so at +1 the further holes are on the host's atoms. Only the nearest neighbours are listed, so longer bonds may be left out.", "The remaining notes are on the crystal's structure and ground state.", "The gap in r²SCAN is typically 20 to 30% too narrow, by our tests."], "caution": "Some of these results are doubtful; see the notes after them.", "values": {"host_band_gap_eV": 4.39, "stable_charges": [1, 0, -1], "further_charges_may_be_stable": true, "transition_levels": [{"charges": "+1/0", "above_valence_band_eV": 0.42, "below_conduction_band_eV": 3.97}, {"charges": "0/-1", "above_valence_band_eV": 0.86, "below_conduction_band_eV": 3.53}]}, "structure": {"cell": {"a": 12.335, "b": 7.063, "c": 6.575}, "sites": [["Mg", "8b", 0.1598, 0.1744, 0], ["Zn", "4a", 0, 0.3483, 0.4813], ["Se", "8b", 0.1596, 0.1752, 0.6086], ["S", "4a", 0, 0.3472, 0.1233]], "relaxed_in": "r²SCAN", "starting_structure": "a calculated one from the Alexandria database"}, "ground_state": {"method": "r²SCAN", "program": "our DFT code", "energy_above_hull_meV_per_atom": 30, "magnetic_order": "none"}, "notes_on_the_results": {"notes": ["As the Fermi level rises through the gap, the defect's charge goes from +1 to 0, then −1. (+1/0) lies 0.42 eV above the valence-band top and 3.97 eV below the conduction-band bottom. (0/−1) lies 0.86 eV above the valence-band top and 3.53 eV below the conduction-band bottom.", "Counting from the valence-band top, the study from r²SCAN's energies, in HSE06's gap of 3.5 eV, has (0/−1) at 0.86 eV. That puts (0/−1) 2.67 eV below HSE06's conduction-band bottom. That study's energy at a charge of 0 isn't plain r²SCAN's, whose self-interaction tends to spread a carrier. The trapped hole's energy is taken from its orbital, as calculated in the same structure without that carrier.", "At a charge of −1, it has 2 S at 2.41 Å and 2 Se at 2.52 Å, where Zn had 2 S at 2.35 Å and 2 Se at 2.46 Å. At a charge of 0, with one unpaired electron and 75% of the atoms' spin on one Se, it has 2 S at 2.35 Å and 1 Se at 2.46 Å, where Zn had 2 S at 2.35 Å and 2 Se at 2.46 Å (of which 1 Se is now 3.03 Å away). At a charge of +1, it has 2 S at 2.30 to 2.57 Å and 2 Se at 2.34 Å, where Zn had 2 S at 2.35 Å and 2 Se at 2.46 Å, and lies 0.6 Å off the site, and one S atom has moved 1.3 Å off its site, and two S have formed a bond of 2.15 Å.", "With self-interaction taken out, the study in r²SCAN traps a hole 0.86 eV from the valence-band top, at a charge of 0. Methods can differ by half an eV or more on such a carrier, even on one structure.", "No starting structure put a second hole into the first one's distortion, so a state with two may lie lower than any here, which would deepen its level or add one."]}, "run_times": {"this_property": ["Our DFT code, r²SCAN DFPT permittivity and Born charges with their ground state (12 atoms, 36 k-points, further k-points of its own for the field's response): 16 s on 16 vCPUs (AMD EPYC).", "Our DFT code, RPA@r²SCAN dielectric matrix at one q-point with its ground state (12 atoms, 4 k-points, 1,195 empty bands, 150 eV screening cutoff): 40 s on 16 vCPUs (AMD EPYC).", "Our DFT code, DD-RSH-CAM single point (12 atoms, 3×3×3 k-mesh): 55 s on 16 vCPUs (AMD EPYC).", "Our DFT code, r²SCAN single point (12 atoms, 36 k-points): 10 s on 4 vCPUs (AMD EPYC).", "Our DFT code, HSE06 single point (12 atoms, 3×3×3 k-mesh): 38 s on 16 vCPUs (AMD EPYC).", "Our DFT code, r²SCAN single point with band energies (12 atoms, 64 k-points, bands at 4 k-points): 14 s on 4 vCPUs (AMD EPYC).", "Our DFT code, r²SCAN DFPT Γ-point phonons, permittivity and Born charges with their ground state (12 atoms, 36 k-points, further k-points of its own for the field's response): 40 s on 16 vCPUs (AMD EPYC).", "pydefect, finite-size charge corrections, 18 runs: 2 to 5 s each on 4 vCPUs (AMD EPYC), summing to 55 s.", "Its runs, timed or not, include those on the perfect crystal, and the semilocal search for the defect's structures."]}}